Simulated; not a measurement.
{"formula": "BaCa2CuF8", "space_group": "P-1", "property": "effective masses", "method": {"name": "r²SCAN without spin–orbit coupling or phonons, as the bare bands' conductivity masses, averaged over each edge's carriers at 300 K", "program": "The DFT code and BoltzTraP2 26.3.1", "known_error": "We have no test on magnets or on bands as narrow as its electrons' and holes', whose masses depend strongly on the functional, and whose real carriers often hop as small polarons."}, "notes": ["A carrier's mass is the harmonic mean over directions.", "The distance to the next band is the least at one k-point, among the states within 0.1 eV of the edge.", "The moments are held in their order, which a real crystal may have lost at 300 K. Another order, even of nearly the same energy, can halve or double a heavy mass.", "Values are capped at 50 mₑ. A heavier mass is only rough, and the interpolation's noise can make it far too light.", "The remaining notes are on the crystal's structure and ground state.", "r²SCAN can choose the wrong magnetic order, or give one to a crystal that really has none."], "caution": "Some of these results are doubtful; see the notes after them.", "structure": {"cell": {"a": 4.295, "b": 5.476, "c": 7.674, "alpha": 89.59, "beta": 84.71, "gamma": 87.11}, "sites": [["Ba", "1a", 0, 0, 0], ["Ca", "2i", 0.4427, 0.4996, 0.2602], ["Cu", "1b", 0, 0, 0.5], ["F", "2i", 0.0619, 0.3654, 0.7635], ["F", "2i", 0.2031, 0.1282, 0.299], ["F", "2i", 0.3199, 0.7382, 0.5092], ["F", "2i", 0.4967, 0.7302, 0.9991]], "relaxed_in": "r²SCAN", "starting_structure": "a calculated one from the Alexandria database"}, "values": {"electron_mass_mₑ": "over 50", "electron_masses_by_direction_mₑ": {"at 23° from a": "over 50", "along [11−1]": "over 50", "at 20° from [011]": "over 50"}, "electron_density_of_states_mass_mₑ": 23, "effective_density_of_conduction_states_at_300_K_per_cm3": 2.7e+21, "distance_to_the_next_conduction_band_of_its_spin_eV": 3.07, "hole_mass_mₑ": "over 50", "hole_masses_by_direction_mₑ": {"at 5° from [1−10]": 44, "at 10° from the normal to the ab plane": "over 50", "at 13° from [110]": "over 50"}, "hole_density_of_states_mass_mₑ": 30, "effective_density_of_valence_states_at_300_K_per_cm3": 4.1e+21, "distance_to_the_next_valence_band_of_its_spin_eV": 0.0}, "ground_state": {"method": "r²SCAN", "program": "dft", "energy_above_hull_meV_per_atom": 87, "magnetic_order": "antiferromagnetic"}, "notes_on_the_results": {"notes": ["Electrons: 110 mₑ at 23° from a, 130 along [11−1] and 3700 at 20° from [011], with a harmonic mean of 170. Their density-of-states mass, with all bands and valleys, is 22.6 mₑ. At the edge's own wavevector, the next band of its spin lies 3.87 eV higher. Among the states within 0.1 eV of the edge, that vertical distance falls to about 3.07 eV.", "Holes: 44.1 mₑ at 5° from [1−10], 170 at 10° from the normal to the ab plane and 270 at 13° from [110], with a harmonic mean of 93. Their density-of-states mass, with all bands and valleys, is 29.7 mₑ. At the edge's own wavevector, the next band of its spin lies 0.09 eV lower. Among the states within 0.1 eV of the edge, that vertical distance falls to zero.", "HSE06 puts a band edge in another valley, so the masses may differ from these.", "The gap of these bands, 2.56 eV, is well under HSE06's, 5.49, but HSE06 can overstate the gaps of such compounds, so either may be the nearer.", "The magnetic cell is twice as large as the crystal's primitive cell. That folds the bands, so the next band can be the same one, brought from another wavevector.", "The remaining notes are on the crystal's structure and ground state.", "Without a U, the gap in r²SCAN of a compound with moments on an open d shell can be several times too narrow."]}, "run_times": {"this_property": ["r²SCAN single point with band energies, 4 runs (24 atoms, 112 k-points, spin-polarised): from 29 s (bands at 82 k-points) to 75 s (bands at 320 k-points) on 16 vCPUs (AMD EPYC), summing to 3.4 min.", "BoltzTraP2, band interpolation and Boltzmann transport (24 atoms, 10 bands, 82 irreducible k-points): 3 s on 4 vCPUs (AMD EPYC).", "Together these used 55 vCPU-minutes."]}}